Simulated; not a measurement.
{"title": "Co-reactant's ligand exchange, on hydroxylated rutile SnO₂(110), with 4.7 terminal OH and 4.7 bridging OH per nm²: first In(acac)₃ binds at O–H and loses acac as Hacac; and in this step H₂O replaces the grafted group's acac with OH, releasing Hacac", "sort": "co-reactant's ligand exchange", "process": "Steps of this sort occur in a co-reactant's half-cycle of atomic layer deposition. These molecules and this surface are one of many combinations that were calculated for comparison, and need not be a working process.", "equation": "O–In(acac)₂* + H₂O → O–In(OH)(acac)* + Hacac", "notation": "A star marks what is bound to the surface. The atoms before a grafted atom count the surface's hydrogens that its ligands have taken, and it may be bonded to more. acac is acetylacetonato.", "surface": "hydroxylated rutile SnO₂(110), with 4.7 terminal OH and 4.7 bridging OH per nm², carrying the product of O–H* + In(acac)₃ → O–In(acac)₂* + Hacac. Its In atom is bonded to one O and one OH of the face's own", "molecules": ["In(acac)₃, tris(acetylacetonato)indium", "H₂O, water", "Hacac, acetylacetone (enol)"], "series": [{"series": "on several surfaces: first In(acac)₃ binds at X–H and loses acac as Hacac; and in this step H₂O replaces the grafted group's acac with OH, releasing Hacac", "what_changes": "the surface", "here": "hydroxylated rutile SnO₂(110), with 4.7 terminal OH and 4.7 bridging OH per nm²"}, {"series": "on hydroxylated rutile SnO₂(110), with 4.7 terminal OH and 4.7 bridging OH per nm²: first InL₃ binds at O–H and loses L as HL; and in this step H₂O replaces the grafted group's L with OH, releasing HL", "what_changes": "the ligand L", "here": "acac"}], "method": {"slab": "The slab was cut from the bulk crystal, with 4 trilayers, of which the lowest 2 are held. Water was split on it, at places that were sought with the learned potential PET-MAD and ranked in r²SCAN+rVV10. Its back has the same ending, which is held too. The cell has r²SCAN+rVV10's own lattice constants. Binding on this face changes with the number of layers. On the bare slab, split water is bound about 0.1 eV (6%) more weakly than with five or six. For this record DFT relaxed all but the 90 held atoms of the slab's 208 (InSn₄₈C₁₀H₃₇O₁₁₂), in a periodic cell of 11.71 by 11.71 Å at 70° (1.29 nm²) that is 32.5 Å high.", "dft": "Plane-wave PAW DFT in our DFT code, with a cutoff of 540 eV (around which the plane waves fade out), the Γ point alone, Gaussian smearing of 0.01 eV and a dipole correction. Each gas is one molecule in a box, at the same cutoff. Structures were converged on r²SCAN+rVV10's own forces, to 0.03 eV/Å unless a doubt says otherwise, by our optimiser, in which a learned potential only chooses the next point. Each energy is then a single point with a search for lower electronic states, magnetic ones included. The values in HSE06-D3(BJ), rev-vdW-DF2 and RPBE are such single points on r²SCAN+rVV10's structures, and not those methods' own minima or saddles. RPBE has no dispersion term, so can put a state that dispersion binds, as it does a large adsorbed molecule, far too high.", "search": "Paths were searched with the potential PET-MAD (PET-MAD-S 1.6, learned from r²SCAN without spin), with D3(BJ) added. From 15 choices of reacting atoms it relaxed 224 poses with the bonds half made, tried to climb from 33 of them to saddles, and drove the bonds from 20 other starts, and found 10 paths, repeats included. The choices were of these sorts: at the grafted In, with the molecule's hydrogen going straight to the acac; at the grafted In, with the molecule's proton passed on by an OH bonded to two Sn; at the grafted In, with the molecule's proton passed on by an OH bonded to one Sn; at the grafted In, with the molecule's proton passed on by an OH bonded to one In and one Sn. A second learned potential made 190 further searches for saddles and relaxed 200 poses of the adsorbed gas. The path that is given began as the second potential's proposal. 6 of the lowest paths were then tried in DFT. Each saddle has a negative curvature in DFT, and was followed down on both sides. A lower path, or another reaction altogether, may exist. Any barrier between the gas and the path's start wasn't searched for in DFT.", "zero_point_terms": "They are harmonic, from the vibrations of 15 atoms at and around the reacting bonds, with all the others held. Each is for r²SCAN+rVV10's own states, and needn't suit a method whose value is between others. None is given for a value whose free molecule isn't wholly among those atoms.", "warnings": "The optimiser's points go through the program's interface for dynamics, which can warn of a trajectory's energy whenever the search jumps to an unrelated structure. A real change of electronic state at a given structure shows against its single point, and is then listed as a doubt."}, "known_errors": ["This sort of step missed our check against measurements. Against 4 measured apparent activation energies, of silanes with silica's OH and of water with Al–CH₃, with zero-point terms added, r²SCAN+rVV10 was off by 0.27 eV on average (31% of their mean size), and too low in 2. On the same structures the error was 0.26 eV (30%) in HSE06-D3(BJ), 0.28 eV (33%) in rev-vdW-DF2, 0.48 eV (56%) in RPBE. Of 5 differences over 0.3 eV between those cases, r²SCAN+rVV10 had the right sign in 3, and was off by 0.45 eV (55%) on average. One reference was measured in supercritical CO₂, and one is our slope through two measured rates. No barrier of a metal precursor, or on a nitride, was checked. As a rough test of energies, one molecule's ligand exchanges in r²SCAN+rVV10 released this share of a whole cycle's measured heat, which includes the film's condensation: 72% for Al₂O₃.", "In 97 random steps of this kind, searched with one potential, a second search with twice the tries found a path more than 0.1 eV lower, or one with no barrier, in 16, where barriers averaged 0.9 eV. Three slower ones hadn't ended, and neither search can find a mechanism that wasn't among its routes.", "On our structures, mostly of non-metals, VASP's single points repeated 133 of r²SCAN+rVV10's barriers to 0.008 eV on average (1% of their mean size), and 159 reaction energies to 0.012 eV (1%). A finer k-mesh moved such values by under 0.01 eV on average (under 1%), and by 0.17 eV at most.", "Energies are electronic ones, extrapolated to no smearing, with no zero-point, thermal or entropy terms and no spin–orbit coupling. They hold for this slab and coverage, and the slab's size wasn't varied for this case."], "doubts": ["Some of these results are doubtful; see the notes after them."], "reacting_bonds": {"site_and_mechanism": "at the grafted In, with the molecule's hydrogen going straight to the acac", "bonds_to_form": ["H210–O197", "In180–O209"], "bonds_to_break": ["O209–H210"], "bonds_free_to_break_or_stay": ["In180–O197", "In180–O201"]}, "outcome": "Two saddles were found on the path. The path's largest rise is from the adsorbed complex to the products apart.", "values": [{"quantity": "barrier"}, {"quantity": "saddle's energy from the gas"}, {"quantity": "reverse barrier, with further reactions"}, {"quantity": "largest rise, with further reactions"}, {"quantity": "adsorption energy", "definition": "The energy of the adsorbed complex less that of the reactants apart. It's negative where the gas binds, before it reacts. Only places near the reacting sites were searched.", "eV": {"r²SCAN+rVV10": -0.79, "HSE06-D3(BJ)": -0.74, "rev-vdW-DF2": -0.73, "RPBE": -0.27}, "agreement": "The slab's 3 methods with dispersion agree on the sign, and span 0.06 eV, or 8% of r²SCAN+rVV10's value. RPBE, without dispersion, has the same sign as r²SCAN+rVV10.", "zero_point_term_to_add_eV": {"r²SCAN+rVV10": 0.12}}, {"quantity": "reaction energy, with further reactions"}, {"quantity": "reaction energy to the lowest product found", "definition": "The same equation's energy, to the lowest product of a separate search over sites and conformers, which a learned potential proposed and DFT relaxed. No path to that product was calculated. This case's series take this value. Its route or site, before it relaxed: at the grafted In, with the molecule's proton passed on by an OH bonded to two Sn. In it O160 is bonded to H210, Sn145 and Sn150; In180 is bonded to O209, O161, O187, O183 and O173; O209 is bonded to H211 and In180; H210 is bonded to O160.", "eV": {"r²SCAN+rVV10": 0.57, "HSE06-D3(BJ)": 0.51, "rev-vdW-DF2": 0.35, "RPBE": -0.3}, "agreement": "The slab's 3 methods with dispersion agree on the sign, and span 0.22 eV, or 39% of r²SCAN+rVV10's value. RPBE, without dispersion, has the opposite sign to r²SCAN+rVV10."}, {"quantity": "reaction energy before anything leaves, with further reactions"}, {"quantity": "desorption energy of what leaves, with further reactions"}], "notes": ["No rate is given, since the barrier or the vibrations that were calculated don't support one."], "states": {"about": "All of these are r²SCAN+rVV10's, unless a key names another method. An atom's number is its place in the cell, and a bonded neighbour is any atom within about 1.3 times the sum of the covalent radii, which at a saddle can be a mere contact. Energies count from the surface before the step, with any arriving gas far away. An imaginary wavenumber is from DFT's curvature along a direction that the optimiser's model gave, so its size is a lower limit. Stiff vibrations are the harmonic ones above 1300 cm⁻¹, of the atoms around the reacting bonds alone. A slab's gap and edges are those of the whole thin slab at its k-points, surface states and underside included, so they aren't the material's own. Where a molecule has no bound empty level, its LUMO is a state of its box. The dipole is the whole cell's, and is positive where its positive end is on top.", "in_order": [{"state": "the surface before the step", "is": "a minimum", "lengths_Å": {"In180–O197": 2.13, "In180–O201": 2.15}, "stiff_vibrations_per_cm": [1409, 1559, 3192, 3464], "bonded_neighbours_Å": {"In180": "O197 2.13, O161 2.14, O201 2.15, O187 2.16, O183 2.18, O173 2.20", "O197": "C196 1.28, In180 2.13", "O201": "C199 1.27, In180 2.15"}, "bader_charges_e": {"In180": 2.07, "O197": -1.24, "O201": -1.23}, "gap_eV": {"r²SCAN+rVV10": 1.47, "HSE06-D3(BJ)": 2.15}, "band_edges_from_the_vacuum_eV": {"r²SCAN+rVV10": {"highest_filled": -5.68, "lowest_empty": -4.21}, "HSE06-D3(BJ)": {"highest_filled": -6.14, "lowest_empty": -3.99}}, "dipole_e_Å": 0.7}, {"state": "the arriving gas", "is": "a molecule of H₂O", "lengths_Å": {"O209–H210": 0.96}, "stiff_vibrations_per_cm": [1642, 3811, 3913], "bonded_neighbours_Å": {"O209": "H210 0.96, H211 0.96", "H210": "O209 0.96"}, "bader_charges_e": {"O209": -1.13, "H210": 0.57}, "homo_lumo_gap_eV": {"r²SCAN+rVV10": 7.22, "HSE06-D3(BJ)": 7.97}}, {"state": "the adsorbed complex", "is": "a minimum off the path, the lowest that was found with the gas whole, which may lie at another site", "energy_eV": -0.79, "lengths_Å": {"O209–H210": 0.97, "O209–H177": 1.7, "H211–O168": 1.73}, "stiff_vibrations_per_cm": [1400, 1548, 1585, 3258, 3396, 3429, 3693], "bonded_neighbours_Å": {"O168": "H175 0.98, Sn139 2.03", "H177": "O169 0.99", "O209": "H210 0.97, H211 0.98", "H210": "O209 0.97", "H211": "O209 0.98"}, "bader_charges_e": {"O168": -1.26, "H177": 0.63, "O209": -1.24, "H210": 0.6, "H211": 0.63, "sum over the atoms from the gas": -0.01}, "gap_eV": {"r²SCAN+rVV10": 1.55, "HSE06-D3(BJ)": 2.23}, "dipole_e_Å": 0.64}, {"state": "the path's start", "is": "a minimum", "energy_eV": -0.26, "lengths_Å": {"H210–O197": 2.14, "In180–O209": 2.31, "O209–H210": 0.96, "In180–O197": 2.23, "In180–O201": 2.23}}, {"state": "saddle 1", "is": "a saddle", "energy_eV": -0.15, "lengths_Å": {"H210–O197": 1.57, "In180–O209": 2.2, "O209–H210": 1.0, "In180–O197": 2.76, "In180–O201": 2.15}, "angles_deg": {"O209–H210–O197": 136, "In180–O197–H210": 65, "H210–O209–In180": 97, "O197–In180–O209": 56, "O201–In180–O209": 121}, "imaginary_wavenumber_per_cm": 47, "stiff_vibrations_per_cm": [1410, 1498, 1574, 2426, 3066, 3194, 3521], "bonded_neighbours_Å": {"In180": "O187 2.12, O161 2.14, O201 2.15, O183 2.20, O209 2.20, O173 2.29", "O197": "C196 1.26", "O201": "C199 1.27, In180 2.15", "O209": "H210 1.00, H211 1.04, In180 2.20", "H210": "O209 1.00"}, "bader_charges_e": {"In180": 2.08, "O197": -1.26, "O201": -1.24, "O209": -1.29, "H210": 0.66}, "gap_eV": {"r²SCAN+rVV10": 0.82, "HSE06-D3(BJ)": 1.48}, "dipole_e_Å": 0.45}, {"state": "intermediate 1", "is": "a minimum", "energy_eV": -0.46, "lengths_Å": {"H210–O197": 1.43, "In180–O209": 2.15, "O209–H210": 1.05, "In180–O197": 3.94, "In180–O201": 2.11}}, {"state": "saddle 2", "is": "a saddle", "energy_eV": -0.44, "lengths_Å": {"H210–O197": 1.19, "In180–O209": 2.12, "O209–H210": 1.21, "In180–O197": 3.89, "In180–O201": 2.14}, "angles_deg": {"O209–H210–O197": 165, "In180–O197–H210": 23, "H210–O209–In180": 114, "O197–In180–O209": 32, "O201–In180–O209": 80}, "imaginary_wavenumber_per_cm": 333, "stiff_vibrations_per_cm": [1324, 1480, 1568, 1624, 2901, 3119, 3552], "bonded_neighbours_Å": {"In180": "O209 2.12, O201 2.14, O187 2.15, O161 2.16, O173 2.17, O183 2.18", "O197": "H210 1.19, C196 1.28", "O201": "C199 1.27, In180 2.14", "O209": "H211 1.00, H210 1.21, In180 2.12", "H210": "O197 1.19, O209 1.21"}, "bader_charges_e": {"In180": 2.08, "O197": -1.23, "O201": -1.27, "O209": -1.29, "H210": 0.66}, "gap_eV": {"r²SCAN+rVV10": 1.39, "HSE06-D3(BJ)": 2.06}, "dipole_e_Å": 0.55}, {"state": "the path's end", "is": "a minimum", "energy_eV": -0.68, "lengths_Å": {"H210–O197": 1.0, "In180–O209": 2.14, "O209–H210": 2.34, "In180–O197": 4.16, "In180–O201": 2.23}, "stiff_vibrations_per_cm": [1361, 1483, 1530, 1704, 2526, 2828, 3145, 3294], "bonded_neighbours_Å": {"In180": "O161 2.12, O209 2.14, O173 2.14, O187 2.15, O183 2.17, O201 2.23", "O197": "H210 1.00, C196 1.31", "O201": "C199 1.27, In180 2.23", "O209": "H211 1.01, H167 1.03, In180 2.14", "H210": "O197 1.00"}, "bader_charges_e": {"In180": 2.06, "O197": -1.18, "O201": -1.25, "O209": -1.28, "H210": 0.65}, "gap_eV": {"r²SCAN+rVV10": 2.14, "HSE06-D3(BJ)": 2.84}, "dipole_e_Å": 1.03, "other_bonds_since_the_reactants": "H167–O209 formed, and O160–H167 parted"}, {"state": "the surface after the step", "is": "a minimum", "lengths_Å": {"In180–O209": 2.12}, "stiff_vibrations_per_cm": [1690, 2419, 2856, 3181], "bonded_neighbours_Å": {"In180": "O161 2.09, O173 2.10, O209 2.12, O187 2.12, O183 2.17", "O209": "H211 1.01, H167 1.04, In180 2.12"}, "bader_charges_e": {"In180": 2.01, "O209": -1.26}, "gap_eV": {"r²SCAN+rVV10": 2.12, "HSE06-D3(BJ)": 2.83}, "band_edges_from_the_vacuum_eV": {"r²SCAN+rVV10": {"highest_filled": -6.22, "lowest_empty": -4.09}, "HSE06-D3(BJ)": {"highest_filled": -6.7, "lowest_empty": -3.87}}, "dipole_e_Å": 0.78, "other_bonds_since_the_reactants": "H167–O209 formed, and O160–H167 parted"}, {"state": "the leaving gas", "is": "a molecule of C₅H₈O₂", "lengths_Å": {"H210–O197": 1.03}, "stiff_vibrations_per_cm": [1336, 1555, 1634, 2616], "bonded_neighbours_Å": {"O197": "H210 1.03, C196 1.31", "O201": "C199 1.25", "H210": "O197 1.03"}, "bader_charges_e": {"O197": -1.2, "O201": -1.2, "H210": 0.64}, "homo_lumo_gap_eV": {"r²SCAN+rVV10": 4.08, "HSE06-D3(BJ)": 4.96}}]}, "structures": {"about": "Positions in Å of the reacting groups and the atoms that hold them, with the vacuum along +z. The slab is periodic in its plane, so two bonded atoms may be printed a cell apart. The minima and saddles are r²SCAN+rVV10's.", "the path's start": "O161 4.03 10.99 19.77; H167 6.80 12.29 20.53; O173 5.57 8.52 20.60; In180 4.49 10.38 21.73; O183 2.97 8.76 21.77; O187 5.12 9.53 23.57; C195 5.21 14.54 23.44; C196 4.40 13.31 23.12; O197 5.04 12.39 22.52; C198 3.05 13.27 23.46; C199 2.20 12.21 23.12; C200 0.75 12.28 23.51; O201 2.54 11.17 22.48; H202 5.43 15.06 22.50; H203 4.68 15.22 24.10; H204 6.16 14.25 23.89; H205 2.63 14.11 23.99; H206 0.46 11.34 24.00; H207 0.14 12.37 22.61; H208 0.53 13.12 24.18; O209 6.72 10.92 21.56; H210 6.89 11.33 22.41; H211 7.55 10.39 21.24", "saddle 1": "O161 4.05 10.96 19.80; H167 6.81 12.25 20.49; O173 5.58 8.44 20.59; In180 4.63 10.19 21.71; O183 2.88 8.87 21.82; O187 5.26 9.18 23.47; C195 6.17 14.53 23.23; C196 5.21 13.37 23.20; O197 5.70 12.20 23.28; C198 3.83 13.61 23.10; C199 2.88 12.60 22.96; C200 1.43 12.91 23.22; O201 3.11 11.38 22.65; H202 6.80 14.48 22.33; H203 5.67 15.50 23.24; H204 6.83 14.44 24.09; H205 3.48 14.63 23.21; H206 1.17 12.50 24.20; H207 0.79 12.42 22.49; H208 1.23 13.99 23.24; O209 6.68 10.96 21.49; H210 6.72 11.47 22.35; H211 7.54 10.45 21.22", "saddle 2": "O161 4.05 10.94 19.82; H167 6.74 12.28 20.56; O173 5.66 8.33 20.56; In180 4.78 10.00 21.62; O183 2.82 9.10 21.91; O187 5.32 8.86 23.36; C195 6.49 15.33 23.30; C196 5.89 13.97 23.11; O197 6.74 13.02 23.10; C198 4.49 13.86 23.03; C199 3.73 12.68 23.03; C200 2.24 12.76 23.16; O201 4.24 11.52 23.02; H202 7.27 15.48 22.54; H203 5.76 16.13 23.24; H204 7.00 15.37 24.27; H205 3.94 14.79 23.09; H206 1.96 12.34 24.13; H207 1.78 12.12 22.40; H208 1.85 13.77 23.08; O209 6.56 11.15 21.65; H210 6.57 12.01 22.49; H211 7.42 10.69 21.41", "the path's end": "O161 4.05 10.95 19.81; H167 6.69 11.90 20.97; O173 5.65 8.29 20.56; In180 4.85 10.02 21.54; O183 2.89 9.17 21.90; O187 5.32 9.11 23.43; C195 5.28 15.88 23.52; C196 4.95 14.46 23.29; O197 5.99 13.68 23.17; C198 3.65 13.99 23.18; C199 3.36 12.65 22.89; C200 1.96 12.15 22.79; O201 4.32 11.82 22.75; H202 5.66 16.30 22.58; H203 4.40 16.45 23.82; H204 6.07 15.97 24.28; H205 2.83 14.70 23.29; H206 1.81 11.38 23.55; H207 1.80 11.68 21.82; H208 1.23 12.95 22.93; O209 6.68 11.12 21.64; H210 5.67 12.76 22.96; H211 7.50 10.60 21.33"}, "notes_on_the_results": {"doubts": ["The path's start lies 0.53 eV above the adsorbed complex. No path up to it was converged, so a higher saddle may lie there. Or a much easier way may start from that complex.", "By the path's end, H167–O209 formed, and O160–H167 parted too. The equation doesn't show that, and the energies include it."]}, "run_times": ["search for the lowest product with the learned potential PET-MAD and D3(BJ), 2 runs (211 to 223 atoms): 1,525 to 1,898 s each on 16 vCPUs (AMD EPYC).", "first guesses at the step's saddles with the learned potential PET-MAD and D3(BJ), 2 runs (211 to 223 atoms): 865 to 977 s each on 16 vCPUs (AMD EPYC, Intel Xeon).", "relaxations with a learned potential, and not DFT, 3 runs (196 to 211 atoms): 35 to 121 s each on one shared H100.", "checks of the proposed structures with the learned potential PET-MAD and D3(BJ), 3 runs (211 to 223 atoms): 228 to 1,265 s each on 8 vCPUs (AMD EPYC).", "r²SCAN+rVV10 relaxation in our DFT code, with the learned potential PET-MAD choosing the steps, 19 runs (180 to 211 atoms): 51 to 663 s each on 16 vCPUs (AMD EPYC, Intel Xeon).", "r²SCAN+rVV10 single point in our DFT code, with a search for lower electronic states, 24 runs (180 to 211 atoms): 71 to 374 s each on 16 vCPUs (AMD EPYC, AMD EPYC 9755, Intel Xeon, Intel Xeon 6975P-C).", "r²SCAN+rVV10 relaxation of a molecule in our DFT code, with the learned potential PET-MAD choosing the steps (43 atoms): 58 s on 16 vCPUs (AMD EPYC).", "r²SCAN+rVV10 single point of a molecule in our DFT code, with a search for lower electronic states (43 atoms): 44 s on 16 vCPUs (AMD EPYC).", "relaxations with the learned potential PET-MAD and D3(BJ), 2 runs (196 to 208 atoms): 310 to 435 s each on 16 vCPUs (AMD EPYC, Intel Xeon).", "search for the step's paths with the learned potential PET-MAD and D3(BJ) (211 atoms): 19,847 s on 16 vCPUs (AMD EPYC).", "searches for saddles and their ends with a learned potential, and not DFT, 3 runs (211 atoms): 72 to 613 s each on one shared H100.", "turning groups about their bonds, with no energies: 3 s on 4 vCPUs (Intel Xeon).", "r²SCAN+rVV10 relaxation of a molecule in our DFT code, with the learned potential PET-MAD choosing the steps, 3 runs (3 to 15 atoms): 12 to 62 s each on 8 vCPUs (AMD EPYC, Intel Xeon).", "r²SCAN+rVV10 single point of a molecule in our DFT code, with a search for lower electronic states, 3 runs (3 to 15 atoms): 15 to 62 s each on 8 vCPUs (AMD EPYC, Intel Xeon).", "r²SCAN+rVV10 search for saddles and their ends in our DFT code, with the learned potential PET-MAD choosing the steps, 3 runs (211 atoms): 788 to 2,058 s each on 16 vCPUs (AMD EPYC, Intel Xeon).", "rev-vdW-DF2 single point in our DFT code, with a search for lower electronic states, 2 runs (196 to 208 atoms): 116 to 149 s each on 16 vCPUs (AMD EPYC 9755, Intel Xeon 6975P-C).", "RPBE single point in our DFT code, with a search for lower electronic states, 2 runs (196 to 208 atoms): 95 to 136 s each on 16 vCPUs (AMD EPYC 9755, Intel Xeon).", "HSE06-D3(BJ) single point in our DFT code, with a search for lower electronic states, 2 runs (196 to 208 atoms): 19 to 20 s each on one H100.", "ωB97M-V single point in our DFT code, with a search for lower electronic states (196 atoms): 38 s on one H100.", "rev-vdW-DF2 single point of a molecule in our DFT code, with a search for lower electronic states, 2 runs (3 to 15 atoms): 11 to 27 s each on 8 vCPUs (AMD EPYC).", "RPBE single point of a molecule in our DFT code, with a search for lower electronic states, 2 runs (3 to 15 atoms): 6 to 15 s each on 8 vCPUs (AMD EPYC).", "HSE06-D3(BJ) single point of a molecule in our DFT code, with a search for lower electronic states, 2 runs (3 to 15 atoms): 12 to 35 s each on 8 vCPUs (AMD EPYC).", "rev-vdW-DF2 single points on 5 structures in our DFT code, with a search for lower electronic states (211 atoms): 624 s on 16 vCPUs (Intel Xeon 6975P-C).", "RPBE single points on 5 structures in our DFT code, with a search for lower electronic states (211 atoms): 520 s on 16 vCPUs (AMD EPYC 9755).", "HSE06-D3(BJ) single points on 5 structures in our DFT code, with a search for lower electronic states (211 atoms): 96 s on one H100.", "r²SCAN+rVV10 force constants by finite differences in our DFT code, 6 runs (196 to 211 atoms): 1,048 to 1,830 s each on 16 vCPUs (AMD EPYC, Intel Xeon).", "r²SCAN+rVV10 force constants by finite differences in our DFT code, 2 runs (3 to 15 atoms): 35 to 132 s each on 8 vCPUs (AMD EPYC)."]}